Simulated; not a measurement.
{"formula": "BiAlO3", "space_group": "R3m", "property": "surface energy and band edges", "of": {"face": "(2 1 -3 1)", "terminations": ["half a plane of Bi, with O at 0.18 Å beneath it as cut", "half a plane of Bi, with AlO2 at 0.73 Å beneath it as cut"]}, "method": {"name": "r²SCAN on a slab", "program": "dft"}, "notes": ["The cut leaves half of one plane on each side, and a face that ends in a whole plane can have very different values.", "The cut breaks 9.1 Al–O (1.86 to 1.98 Å) and 4.6 Bi–O (2.24 Å) bonds per nm², besides 18.2 Bi–O (2.75 Å) contacts, for the two new faces together.", "The slab's two sides differ, so its energy and stress are their means, and any pair of numbers is in the order of the terminations.", "The slab is bare and stoichiometric. A learned potential (PET-OMat) chose its cut.", "The values leave out spin–orbit coupling.", "The remaining notes are on the crystal's structure and ground state.", "A measured crystal that otherwise matches it is reported with a distortion to a lower symmetry, which the calculated one lacks.", "The measured crystal that matches it was made under high pressure, and may be only metastable at normal pressure.", "With spin–orbit coupling a gap in r²SCAN is usually too narrow, so it needn't be nearer the real one than the gap without."], "caution": "Some of these results are doubtful; see the notes after them.", "values": {"mean_surface_energy_J_per_m2": null, "ionisation_energy_eV": null, "electron_affinity_eV": null}, "structure": {"cell": {"a": 5.375, "c": 6.728}, "sites": [["Bi", "3a", 0, 0, 0], ["Al", "3a", 0, 0, 0.4416], ["O", "9b", 0.161, 0.839, 0.2483]], "relaxed_in": "r²SCAN", "starting_structure": "a calculated one from the Open Quantum Materials Database", "slab": {"atoms": 100, "thickness_A": 17.0, "surface_cell": {"a": 7.66, "b": 8.61, "gamma": 88.9}}}, "ground_state": {"method": "r²SCAN", "program": "dft", "energy_above_hull_meV_per_atom": 57, "magnetic_order": "none"}, "notes_on_the_results": {"notes": ["As cut, the slab has an electric field inside, from a polar cut or from charge that passes between its sides, and it wasn't relaxed. Another termination of this face needn't have one. Such a field tilts a slab's levels, and makes its energy depend on its thickness. So its figures are unreliable, and none is given as a value.", "The remaining notes are on the crystal's structure and ground state.", "The crystal's relaxation began in space group Cm with 5 atoms in the primitive cell, and ended within 0.03 Å of the higher symmetry of space group R3m.", "Another structure of this formula, one built by analogy with a form of BiGaO₃, in space group Pcca, lies 10 meV per atom below the crystal.", "Without spin–orbit coupling, a wide gap in r²SCAN of an oxide of Bi is typically within about 10% of the measured edge of absorption."], "on_the_method": {"known_error": "None applies, since it gives no value."}}, "run_times": {"this_property": ["The learned potential PET-OMat, first guess at the structure, which DFT may not use (5 atoms): 9 s on 4 vCPUs (AMD EPYC).", "The learned potential PET-OMat, screening and relaxations of candidate slabs, 5 runs (at most 128 atoms): from 78 s (1 face) to 7.6 min (12 faces) on 16 vCPUs (AMD EPYC), summing to 14 min.", "r²SCAN single point, 12 runs: from 18 s (30 atoms, 36 k-points, cell with vacuum) to 4.7 min (90 atoms, 66 k-points, cell with vacuum) on 16 vCPUs (AMD EPYC), summing to 19 min.", "r²SCAN single point, 8 runs: from 4 s (5 atoms, 216 k-points) to 22 s (30 atoms, 12 k-points, cell with vacuum) on 4 vCPUs (AMD EPYC), summing to 1.8 min.", "r²SCAN relaxation in a fixed cell, 2 runs (15 k-points, cell with vacuum, 8 steps): 17 s (30 atoms) and 23 s (40 atoms) on 16 vCPUs (AMD EPYC).", "r²SCAN single point with band energies (40 atoms, 24 k-points, bands at 46 k-points, cell with vacuum): 38 s on 16 vCPUs (AMD EPYC).", "r²SCAN single point with band energies, 2 runs (5 atoms, bands at 1 k-point): 4 s (108 k-points) and 5 s (147 k-points) on 4 vCPUs (AMD EPYC).", "HSE06 single point with band energies (5 atoms, 108 k-points, bands at 4 k-points): 7 s on 16 vCPUs (AMD EPYC).", "HSE06 single point (30 atoms, 12 k-points, cell with vacuum): 31 s on 16 vCPUs (AMD EPYC).", "Together these used 9.5 vCPU-hours.", "These runs were for 6 cuts of its faces together."]}}